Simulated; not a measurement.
{"property": "adsorption energy beyond DFT", "adsorbate": "H2O", "adsorbate_name": "water", "adsorbate_formula": "H2O", "surface": "bare TiN(100)", "series": ["Adsorption of the hydrides of C, N, O and F on bare TiN(100), changing the element", "Adsorption of the hydrides of group 16 on bare TiN(100), changing the element", "Adsorption of water and the alcohols, ROH, on bare TiN(100), changing the group R", "Adsorption of OHx on bare TiN(100), changing the number of H", "Adsorption of oxidants on bare TiN(100), changing the oxidant", "Adsorption of H2O on the bare (100) faces of cubic nitrides and carbides, changing the compound", "Adsorption of H2O on the metals, nitrides and oxides that meet in selective deposition, changing the surface"], "definition": "The energy of the slab with one adsorbate, less those of the relaxed clean slab and the free adsorbate, so that a negative one means binding. It has no zero-point, thermal or spin–orbit term.", "slab": "The slab was cut from the bulk crystal, with 4 atomic layers. The lowest 2 are held at the bulk's places. Its cell has 52 Ti and 52 N, and one adsorbate on one side, which is 0.86 per nm².", "structures": "A value beyond DFT is from single points on r²SCAN+rVV10's lattice and structures, and not at its own minimum. The structure with the adsorbate is the lowest found in which it stays whole, from poses that learned potentials proposed. Its O is bonded to 1 Ti of the surface.", "methods": {"RPA": "Exact exchange and the RPA's correlation on PBEsol's orbitals, with PAW, cutoffs of 570 eV for the orbitals and 200 eV for the response, and the DFT code's own corrections for that cutoff and for the mesh. It takes the whole slab, without spin, in a cell 22 Å high, with a shifted 2×2 mesh, and the free adsorbate in a box. The slab has Fermi–Dirac smearing of 0.1 eV.", "the functionals": "Plane-wave PAW DFT, with a dipole correction and Gaussian smearing of 0.2 eV, extrapolated to none. r²SCAN+rVV10 relaxed the slabs at a cutoff of 570 eV with a shifted 2×2 mesh, and their energies are single points with a Γ-centred 3×3 mesh. rev-vdW-DF2, vdW-DF2 and RPBE each relaxed the lowest structure and its references again, with no search of its own (so a looser form may be lower in it) and with the slab scaled to its own lattice, at 510 eV (570 for vdW-DF2). The free adsorbate is in a box, at Γ with 0.01 eV of smearing. The DFT code's cutoffs are the middle of a smooth edge, and its single points have its search for lower electronic states. The slab's runs have no spin."}, "known_errors": {"beyond DFT": "This sort of face and adsorbate is unchecked against measurements. In tests of convergence alone, a finer mesh or a higher response cutoff moved the RPA by 0.01 eV (1%) on average.", "the functionals": "Against 5 measured energies of small molecules on RuO₂, IrO₂ and TiN, r²SCAN+rVV10 failed our check. It missed them by 0.47 eV on average (41% of their mean), mostly binding too strongly. The other methods' errors in the energies were 31% in rev-vdW-DF2, 17% in vdW-DF2 and 36% in RPBE. Against the RPA on its own structures, on Cu, Ru, Mo and TiN, r²SCAN+rVV10 bound molecules more strongly by 0.42 eV on average (44%, in 38 cases), and atoms and radicals by 0.45 eV (12%, in 17). rev-vdW-DF2 did so by 21% and 13%. In 70 random cases, two searches that were at least as thorough as this one differed by over 0.05 eV in five (by up to 1.2 eV, or about 50%), and in a sixth only one of them found a minimum with the molecule whole. So a lower structure is missed in a few per cent or more. In 25 cases, 1.3 to 2 times the area moved the energy by 0.02 eV on average (1%), and 0.19 at most. On ten metallic faces two more held layers moved CO's and O's energies by 0.06 eV on average (2%), and by 0.13 at most. "}, "adsorption_energy_eV": {"RPA": -0.54, "r²SCAN+rVV10": -0.72, "rev-vdW-DF2": -0.61, "vdW-DF2": -0.56, "RPBE": -0.23}, "agreement": "All the methods agree on the sign.", "structure": {"about": "In Å, from the slab's nearest atom, with z along the outward normal.", "cell_ang": [[10.77, 0.0, 0.0], [0.0, 10.77, 0.0], [0.0, 0.0, 23.0]], "adsorbate": ["O 0.12 0.17 2.28", "H -0.19 1.09 2.33", "H 1.08 0.24 2.33"], "nearest_atoms_of_the_slab": ["Ti 0.00 0.00 0.00", "N 2.09 0.43 0.10", "N -0.41 2.10 0.10", "N 0.43 -2.06 0.08", "N -2.07 -0.40 0.08", "Ti 1.68 2.51 -0.07", "Ti 2.50 -1.65 -0.07", "Ti -2.48 1.68 -0.07", "Ti 4.16 0.85 -0.06", "Ti -1.65 -2.47 -0.06"]}, "run_times": ["the RPA on PBEsol's orbitals, in the DFT code (107 atoms): 214 s on one H200.", "the RPA on PBEsol's orbitals, in the DFT code (104 atoms): 227 s on one H100.", "the RPA on PBEsol's orbitals, for the free adsorbate, in the DFT code (3 atoms): 14 s on one H200."]}